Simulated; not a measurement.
{"formula": "HfTe2", "space_group": "P-3m1", "property": "vacancy", "of": {"defect": "Te vacancy", "charge": 0}, "method": {"name": "r²SCAN+rVV10 supercell, relaxed in a fixed cell", "program": "dft", "known_error": "In 25 pure metals the vacancy's energy was 0.3 eV from the measured one on average and up to 1.1 eV off; no alloy or metallic compound was checked, and of magnetic compounds only two oxides, whose O vacancies were 0.3 and 0.9 eV too high."}, "notes": ["It is in a supercell of 54 atoms that repeats every 11.9 Å.", "Its cell was run without spin, so no moment was looked for.", "In the compound the chemical potential of Te is at most its element's, and wherever it is lower, the vacancy costs less by as much.", "The values leave out spin–orbit coupling."], "structure": {"cell": {"a": 3.977, "c": 6.758}, "sites": [["Hf", "1a", 0, 0, 0], ["Te", "2d", "1/3", "2/3", 0.2579]], "relaxed_in": "r²SCAN+rVV10", "starting_structure": "a calculated one from the Materials Project"}, "values": {"formation_energy_with_its_atom_put_in_its_element_eV": 3.19, "the_same_with_no_atom_moved_eV": 3.71, "element_as": "trigonal Te (space group P3_121)", "change_of_net_moment_muB": null}, "ground_state": {"method": "r²SCAN+rVV10", "program": "dft", "energy_above_hull_meV_per_atom": 0, "magnetic_order": "none"}, "notes_on_the_results": {"notes": ["Relaxing moves the nearest atoms: 3 Hf by 0.32 Å outwards on average.", "A learned potential (PET-OMat) gave DFT its first guess, and found no other low minimum by pushing the atoms around this vacancy. From the undistorted crystal, DFT reached the same energy.", "The remaining notes are on the crystal's structure and ground state.", "Spin–orbit coupling takes the ground state's density of states at the Fermi level from 0.12 to 0.21 per eV per atom."]}, "run_times": {"this_property": ["The learned potential PET-OMat, relaxations of a supercell with a vacancy (53 atoms, 1 defect position): 27 s on 16 vCPUs (AMD EPYC).", "r²SCAN+rVV10 relaxation in a fixed cell, 3 runs (18 k-points): from 5 s (53 atoms, 5 steps) to 7 s (53 atoms, 7 steps) on one H100 GPU, summing to 18 s.", "r²SCAN+rVV10 single point, 3 runs: from 4 s (3 atoms, 324 k-points) to 3.2 min (53 atoms, 18 k-points) on 4 vCPUs, summing to 3.4 min.", "r²SCAN+rVV10 single point (53 atoms, 5×5×5 k-mesh): 6 s on one H100 GPU.", "Together these used 21 vCPU-minutes and 24 s of an H100.", "Its runs, timed or not, include those on the perfect crystal, but not any shared ones behind its element's energy."]}}